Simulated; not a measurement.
{"formula": "Sn2SeS3", "space_group": "Pm", "property": "Seebeck coefficient against doping and temperature", "of": {"carriers": "electrons"}, "method": {"name": "Boltzmann equation at a constant relaxation time, on r²SCAN's bands with spin–orbit coupling and without rVV10", "program": "The DFT code and BoltzTraP2 26.3.1", "known_error": "In our only tests with gaps over 1 eV in r²SCAN, on three oxides and TiCoSb, whose gaps reach 2.2 eV, it fell short of all 14 measured coefficients, typically by a third."}, "notes": ["BoltzTraP2 interpolated the bands from 598 k-points that symmetry leaves distinct, and misses further points near the edges by about 2 meV.", "Each mass is that of one parabolic band with as many electrons and the same conductivity or Seebeck coefficient.", "The values without an axis are for grains of all orientations side by side. In so low a symmetry the axes are the conductivity's principal ones, which are found anew at each doping and temperature.", "While one sign of carrier conducts, the coefficient depends on how the relaxation time changes with energy, and not on its length. The second set of values has scattering in proportion to the density of states, which in doped crystals missed measurements by more, nearly always falling short, and sometimes had the wrong sign.", "The highest power factor is sought among the dopings of 10¹⁷ to 10²¹ per cm³ that give the coefficient the carriers' own sign, and leave the Fermi level within 0.5 eV of the gap.", "Doping only moves the Fermi level in the static crystal's bands, which is crude at 10²¹ per cm³. Phonon drag and polarons are left out, and whether the crystal can be so doped or so heated isn't calculated.", "The remaining notes are on the crystal's structure and ground state.", "The gap in r²SCAN+rVV10 is typically 20 to 30% too narrow, by our tests."], "structure": {"cell": {"a": 6.049, "b": 3.703, "c": 6.408, "beta": 89.96}, "sites": [["Sn", "1a", 0, 0, 0], ["Sn", "1b", 0.003, 0.5, 0.4965], ["Se", "1a", 0.7362, 0, 0.664], ["S", "1a", 0.2435, 0, 0.3305], ["S", "1b", 0.2413, 0.5, 0.8322], ["S", "1b", 0.7616, 0.5, 0.1664]], "relaxed_in": "r²SCAN+rVV10", "starting_structure": "a calculated one from the Open Quantum Materials Database"}, "values": {"net_doping_per_cm3": [1e+18, 1e+19, 1e+20, 1e+21], "seebeck_coefficient_microvolt_per_K": {"300 K": [-548, -352, -169, -49], "600 K": [-643, -446, -253, -91], "900 K": [-692, -497, -302, -124]}, "seebeck_coefficient_with_scattering_by_density_of_states_microvolt_per_K": {"300 K": [-483, -289, -121, -30], "600 K": [-585, -388, -200, -61], "900 K": [-640, -444, -251, -89]}, "seebeck_coefficient_by_axis_microvolt_per_K": {"best conducting": {"300 K": [-537, -341, -162, -50], "600 K": [-638, -441, -249, -92], "900 K": [-693, -496, -301, -125]}, "second": {"300 K": [-576, -378, -187, -52], "600 K": [-661, -463, -267, -96], "900 K": [-702, -510, -313, -129]}, "third": {"300 K": [-528, -331, -148, -30], "600 K": [-612, -414, -221, -59], "900 K": [-651, -459, -264, -85]}}, "conductivity_over_relaxation_time_1e18_per_ohm_m_s": {"300 K": [0.053, 0.53, 5.3, 49], "600 K": [0.052, 0.52, 5.1, 48], "900 K": [0.05, 0.5, 4.9, 46]}, "conductivity_over_relaxation_time_by_axis_1e18_per_ohm_m_s": {"best conducting": {"300 K": [0.08, 0.79, 7.5, 66], "600 K": [0.073, 0.72, 7.1, 65], "900 K": [0.069, 0.68, 6.8, 63]}, "second": {"300 K": [0.052, 0.53, 5.9, 66], "600 K": [0.061, 0.61, 6.2, 64], "900 K": [0.063, 0.62, 6.3, 63]}, "third": {"300 K": [0.028, 0.28, 2.6, 15], "600 K": [0.022, 0.22, 2.1, 14], "900 K": [0.018, 0.18, 1.7, 12]}}, "undoped_seebeck_coefficient_microvolt_per_K": {"900 K": -441}, "undoped_seebeck_coefficient_with_scattering_by_density_of_states_microvolt_per_K": {"900 K": -569}, "undoped_seebeck_coefficient_by_axis_microvolt_per_K": {"best conducting": {"900 K": -257}, "second": {"900 K": -797}, "third": {"900 K": -167}}, "undoped_conductivity_over_relaxation_time_1e18_per_ohm_m_s": {"900 K": 0.0049}, "undoped_conductivity_over_relaxation_time_by_axis_1e18_per_ohm_m_s": {"best conducting": {"900 K": 0.0072}, "second": {"900 K": 0.0054}, "third": {"900 K": 0.0022}}, "undoped_carriers_of_each_sign_per_cm3": {"900 K": 7.4e+16}, "fermi_level_above_the_conduction_band_bottom_eV": {"300 K": [-0.09, -0.03, 0.04, 0.22], "600 K": [-0.25, -0.13, 0.0, 0.21], "900 K": [-0.43, -0.25, -0.06, 0.19]}, "conductivity_mass_in_electron_masses": {"300 K": [0.53, 0.53, 0.53, 0.58], "600 K": [0.54, 0.54, 0.55, 0.59], "900 K": [0.57, 0.57, 0.57, 0.61]}, "seebeck_mass_in_electron_masses": {"300 K": [1.5, 1.5, 1.6, 1.6], "600 K": [1.6, 1.6, 1.6, 1.6], "900 K": [1.6, 1.6, 1.6, 1.6]}, "highest_power_factor_over_relaxation_time_1e10_W_per_m_K2_s": {"300 K": 16, "600 K": 44, "900 K": 73}, "doping_at_that_power_factor_per_cm3": {"300 K": 2e+20, "600 K": 4e+20, "900 K": 7e+20}, "seebeck_coefficient_at_that_power_factor_microvolt_per_K": {"300 K": -119, "600 K": -141, "900 K": -153}, "gap_of_these_bands_eV": 1.32}, "ground_state": {"method": "r²SCAN+rVV10", "program": "dft", "energy_above_hull_meV_per_atom": 6, "magnetic_order": "none"}, "notes_on_the_results": {"notes": ["The bands have a gap of 1.32 eV, against a gap of 1.35 eV without spin–orbit coupling.", "Within 0.3 eV of their bottom, the conduction bands have minima at a point near k = (0.32, 0.5, −0.48) (2 valleys), at a point near k = (0.32, 0, −0.08) (2 valleys, 0.02 eV higher) and at a point near k = (0.35, 0.5, −0.48) (2 valleys, 0.10 eV higher). Here k is in the reciprocal axes of the conventional cell. Valleys with a barrier of under 15 meV between them count as one.", "The undoped values hang on the gap, and the coefficient above all on the assumption that electrons and holes have the same relaxation time. At 900 K they hold only for a perfect crystal, since a real one's defects can outnumber so few carriers. At 300 and 600 K the gap is too wide for the sums to give them."]}, "run_times": {"this_property": ["r²SCAN single point, 2 runs (6 atoms): 8 s (60 k-points) and 14 s (240 k-points) on 4 vCPUs (AMD EPYC).", "r²SCAN single point with band energies, 3 runs (6 atoms, 60 k-points): from 13 s (bands at 45 k-points) to 19 s (bands at 139 k-points) on 4 vCPUs (AMD EPYC), summing to 46 s.", "r²SCAN+SOC single point with band energies, 3 runs (6 atoms, 60 k-points): from 21 s (bands at 78 k-points) to 33 s (bands at 300 k-points) on 16 vCPUs (Intel Xeon), summing to 86 s.", "BoltzTraP2, band interpolation and Boltzmann transport (6 atoms, 18 bands, 598 irreducible k-points): 11 s on 4 vCPUs (AMD EPYC).", "BoltzTraP2, band interpolation and search for valleys (6 atoms, 18 bands, 598 irreducible k-points): 6 s on 4 vCPUs (AMD EPYC).", "Together these used 29 vCPU-minutes."]}}